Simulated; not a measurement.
{"formula": "SnO2", "space_group": "P4_2/mnm", "property": "point defect", "of": {"defect": "interstitial Si"}, "method": {"name": "HSE06 supercell at one k-point, with the atoms relaxed from where r²SCAN left them after a search in PBEsol, and corrected for its size, with r²SCAN's changes of energy in a larger supercell of 144 atoms", "program": "VASP 6.6.1, with our DFT code for the band gap and the permittivities, and pydefect 0.10.1 for the correction", "known_error": "This sort of defect wasn't checked systematically, but donors' levels deeper than 0.1 eV were 0.3 eV from measured ones on average, and anion vacancies' 0.5 eV; those tests had no larger supercell and no relaxation in the hybrid. This method failed a later check on impurities of many sorts, though it would have passed without the cases in Ge. It missed 11 of 52 measured levels, and we allowed at most a fifth. With each missed one put at a band edge, it was off by 17% of the gap on average, and a guess of mid-gap by 24%. That leaves out 54 more, which it hadn't settled or hadn't been run for. Of the 33 in hosts other than Ge it missed 2, and was off by 9%, against that guess's 24%."}, "notes": ["Charges from +4 to 0 were calculated, in a supercell of 72 atoms whose images lie 9.5 Å apart. There, at one mean-value k-point, away from Γ, VASP relaxed 22 defect structures with PBEsol, and then, with r²SCAN, the best at each charge that the defect held. A relaxation stops, often at its first step in the second functional, once it is predicted to gain under 4 meV more in the first or 8 meV in the second, and that gain is counted. One that runs out of steps may have up to 50 meV left. The size correction (after Kumagai and Oba) uses a static permittivity of 9.6 to 11.9 by axis.", "Each charge's spin was chosen at a k-point that splits degenerate levels, and in PBEsol unless another came close there, so a higher one may be the true one. Only its likeliest places were calculated, so a lower one may have been missed. Only the nearest neighbours are listed, so longer bonds may be left out.", "The remaining notes are on the crystal's structure and ground state.", "The gap of an oxide of Zn, Cd, In or tetravalent Sn in r²SCAN is often half the real one."], "caution": "Some of these results are doubtful; see the notes after them.", "structure": {"cell": {"a": 4.76, "c": 3.201}, "sites": [["Sn", "2a", 0, 0, 0], ["O", "4f", 0.3059, 0.3059, 0]], "relaxed_in": "r²SCAN", "starting_structure": "a measured one from the Crystallography Open Database"}, "values": {"host_band_gap_eV": 2.84, "stable_charges": null, "transition_levels": [{"charges": "+4/+3", "above_valence_band_eV": null, "below_conduction_band_eV": null}, {"charges": "+3/+1", "above_valence_band_eV": null, "below_conduction_band_eV": null}, {"charges": "+1/0", "above_valence_band_eV": null, "below_conduction_band_eV": null}]}, "ground_state": {"method": "r²SCAN", "program": "our DFT code", "energy_above_hull_meV_per_atom": 0, "magnetic_order": "none"}, "notes_on_the_results": {"notes": ["VASP then relaxed the perfect cell and four of the defect's structures in HSE06, on the same lattice. The perfect cell's atoms hardly moved. The valence-band top is the perfect cell's highest level, moved by r²SCAN's step from its k-point to the true top, and the gap of 2.8 eV is HSE06's by our DFT code. These values leave out spin–orbit coupling, which hardly changes the ground state's gap.", "A carrier is widely spread in the hybrid. In so small a cell its exchange with itself and the size correction then make its level too deep, so that isn't settled.", "With r²SCAN, VASP also relaxed the states that are stable or nearly so in a larger supercell, of 144 atoms whose images lie 13.5 Å apart, and corrected them likewise. That changed their energies by −0.06 eV at +4, −0.08 eV at +3 and −0.11 eV at +2. HSE06 wasn't run in that cell, and its energies at those charges are given the same changes. A still larger cell might move a level by up to as much again, either way.", "As the Fermi level rises through the gap, the defect's charge seems to go from +4 to +3, then +1, then 0. (+4/+3) isn't settled, and came out 2.53 eV above the valence-band top and 0.31 eV below the conduction-band bottom. (+3/+1) isn't settled, and came out 2.75 eV above the valence-band top and 0.09 eV below the conduction-band bottom. It takes more than one electron at once, but there the charge +2 lies 0.01 eV higher, so near that a negative U isn't shown. (+1/0) is shallow: no deeper state of its electron was found, and a hydrogen-like model with a calculated band mass of 0.22 free-electron masses binds it by roughly 0.025 eV. No negative state was found to be stable in the gap.", "Counting from the valence-band top, the study from r²SCAN's energies, in the same gap, has (+4/+3) at 2.60 eV; (+3/+1) at 2.78 eV; (+1/0) shallow, about 0.025 eV from the conduction-band bottom by a hydrogen-like model.", "At a charge of +2, it has 6 O at 1.72 to 1.86 Å. At a charge of +3, with one unpaired electron, it has 6 O at 1.72 to 1.86 Å. At a charge of +4, it has 6 O at 1.72 to 1.87 Å.", "The defect's own relaxation in HSE06 gained 0.03 eV at +4, 0.03 eV at +3, 0.03 eV at +2 and 0.23 eV at +1. At a charge of +3 a carrier has a wide orbital, which in so small a cell gains up to 0.15 eV too much by exchange with itself, so it may be bound that much less.", "The following capture's numbers are only for information, and aren't settled, since its level isn't. At a charge of +3 the defect can capture a hole from the valence-band top, which frees 2.53 eV. The atoms then move, by 0.2 amu^½ Å in mass-weighted distance, and give 0.27 eV to phonons, so the emission peaks at 2.26 eV. Of that relaxation, 0.26 eV is the correction for the cell's size, mostly for the ions' polarisation beyond it. The motion and its forces are only those within the cell. They relax too little within the cell for the phonons' energy to be told from noise, but by a classical estimate the band is 0.28 eV wide at half its height at 300 K. As it came, that energy is 65 meV, for a Huang–Rhys factor of 4.2, which is only for information. The two states' parabolas cross 4.7 eV up, which is the classical barrier to capture without light. Any error in HSE06's gap passes into these energies.", "No run was made at a negative charge, since the search stops where PBEsol shows no level of the defect's own for more electrons, so such a state isn't ruled out.", "HSE06 often makes so wide a gap too narrow, by a few tenths of an eV or, in the widest, by over 2 eV, so levels may lie further from one edge or both than is given, and one just inside the true gap may be missed.", "This defect has settled charges or levels only in r²SCAN, so no other functional confirms them.", "Across a series of dopants between the atoms in this crystal, r²SCAN and HSE06 agree on the trend of the levels that both give as values. Among 9 dopants, 13 pairs of those levels have the same charges and lie at least 5% of the gap apart in some functional, and both put 13 of these pairs in the same order. That leaves out any level that one of them doesn't settle, on which they may agree less. On whether a dopant can turn positive, negative, both or neither anywhere in the gap, they agree for 8 of the 8 whose stable charges both give. DD-RSH-CAM has too few of those levels to be compared."]}, "run_times": {"this_property": ["Our DFT code, r²SCAN single point (6 atoms, 175 k-points): 2 s on 4 vCPUs (AMD EPYC).", "Our DFT code, HSE06 single point (6 atoms, 175 k-points): 9 s on 16 vCPUs (AMD EPYC).", "Our DFT code, r²SCAN single point with band energies (6 atoms, 250 k-points, bands at 4 k-points): 5 s on 4 vCPUs (AMD EPYC).", "Our DFT code, r²SCAN DFPT Γ-point phonons, permittivity and Born charges with their ground state (6 atoms, 192 k-points, further k-points of its own for the field's response): 4 s on one H100 GPU.", "pydefect, finite-size charge corrections, 29 runs: 2 to 3 s each on 4 vCPUs (AMD EPYC), summing to 67 s.", "Its runs, timed or not, include those on the perfect crystal, and the semilocal search for the defect's structures."]}}